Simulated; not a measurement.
{"formula": "K6HgF8", "space_group": "R-3", "property": "effective masses", "method": {"name": "r²SCAN without spin–orbit coupling or phonons, as the bare bands' conductivity masses, averaged over each edge's carriers at 300 K", "program": "The DFT code and BoltzTraP2 26.3.1", "known_error": "We have no test on bands as narrow as its holes', whose masses depend strongly on the functional, and whose real carriers often hop as small polarons, while in our tests the electrons' masses of 12 semiconductors were 8% off HSE06's."}, "notes": ["A carrier's mass is the harmonic mean over directions.", "The distance to the next band is the least at one k-point, among the states within 0.1 eV of the edge.", "A density-of-states mass gives the effective density of states at 300 K, and can lie under the conductivity mass where a band isn't parabolic.", "Spin–orbit coupling on its heavy atoms can change the masses markedly.", "Values are capped at 50 mₑ. A heavier mass is only rough, and the interpolation's noise can make it far too light.", "Coordinates of k are in the reciprocal axes of the conventional cell.", "The remaining notes are on the crystal's structure and ground state.", "The gap of a halide in r²SCAN is typically 25 to 35% too narrow, by our tests."], "caution": "Some of these results are doubtful; see the notes after them.", "values": {"electron_mass_mₑ": 1.1, "electron_masses_by_direction_mₑ": {"in the ab plane": 1.1, "along c": 1.2}, "electron_density_of_states_mass_mₑ": 1.1, "effective_density_of_conduction_states_at_300_K_per_cm3": 2.7e+19, "conduction_bottom_at": "Γ", "distance_to_the_next_conduction_band_eV": 3.14, "hole_mass_mₑ": "over 50", "hole_masses_by_direction_mₑ": {"in the ab plane": "over 50", "along c": "over 50"}, "hole_density_of_states_mass_mₑ": 44, "effective_density_of_valence_states_at_300_K_per_cm3": 7.2e+21, "valence_top_at": "zone-boundary point k = (0.5, 0, 0.5)", "distance_to_the_next_valence_band_eV": 0.0}, "structure": {"cell": {"a": 7.698, "c": 15.709}, "sites": [["K", "18f", 0.0182, 0.4072, 0.9174], ["Hg", "3a", 0, 0, 0], ["F", "6c", 0, 0, 0.3395], ["F", "18f", 0.01, 0.2522, 0.0846]], "relaxed_in": "r²SCAN", "starting_structure": "a calculated one from the Alexandria database"}, "ground_state": {"method": "r²SCAN", "program": "dft", "energy_above_hull_meV_per_atom": 36, "magnetic_order": "none"}, "notes_on_the_results": {"notes": ["Holes, whose edge lies at the zone-boundary point k = (0.5, 0, 0.5): 160 mₑ in the ab plane and 360 along c, with a harmonic mean of 200. Their density-of-states mass, with all bands and valleys, is 43.7 mₑ. At the edge's own wavevector, the next band lies 0.04 eV lower. Among the states within 0.1 eV of the edge, that vertical distance falls to zero.", "A check of the slopes at some points suggests that the interpolation makes the holes about 12% too heavy."]}, "run_times": {"this_property": ["r²SCAN single point with band energies (15 atoms, 50 k-points, bands at 40 k-points): 22 s on 4 vCPUs (Intel Xeon).", "r²SCAN single point with band energies, 4 runs (15 atoms, 50 k-points): from 13 s (bands at 95 k-points) to 32 s (bands at 320 k-points) on 16 vCPUs (Intel Xeon), summing to 91 s.", "BoltzTraP2, band interpolation and Boltzmann transport (15 atoms, 9 bands, 143 irreducible k-points): 8 s on 4 vCPUs (AMD EPYC).", "Together these used 26 vCPU-minutes."]}}